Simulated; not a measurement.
{"formula": "C22H8F8", "space_group": "P-1", "property": "band gap", "method": {"name": "HSE06, without phonons or spin–orbit coupling, but for the values that name the coupling", "program": "dft", "known_error": ""}, "notes": ["Coordinates of k are in the reciprocal axes of the conventional cell."], "values": {"band_gap_eV": 3.43, "gap_type": "direct", "valence_top_at": "zone-boundary point k = (0.5, 0, 0)", "conduction_bottom_at": "zone-boundary point k = (0.5, 0, 0)", "least_direct_gap_eV": 3.43, "band_gap_with_spin_orbit_eV": 3.43}, "structure": {"cell": {"a": 6.261, "b": 7.009, "c": 9.538, "alpha": 75.57, "beta": 72.26, "gamma": 86.93}, "sites": [["C", "2i", 0.03, 0.365, 0.2498], ["C", "2i", 0.0318, 0.4403, 0.1023], ["C", "2i", 0.0675, 0.8798, 0.1781], ["C", "2i", 0.0941, 0.9537, 0.022], ["C", "2i", 0.1316, 0.1075, 0.714], ["C", "2i", 0.1643, 0.4886, 0.937], ["C", "2i", 0.1804, 0.6365, 0.6391], ["C", "2i", 0.2952, 0.9411, 0.907], ["C", "2i", 0.3153, 0.0182, 0.7566], ["C", "2i", 0.3719, 0.5681, 0.678], ["C", "2i", 0.3688, 0.4917, 0.8305], ["H", "2i", 0.177, 0.3075, 0.2821], ["H", "2i", 0.1927, 0.695, 0.5204], ["H", "2i", 0.5201, 0.4409, 0.8586], ["H", "2i", 0.5299, 0.5762, 0.5888], ["F", "2i", 0.1514, 0.1753, 0.5672], ["F", "2i", 0.238, 0.7967, 0.226], ["F", "2i", 0.4729, 0.8512, 0.9413], ["F", "2i", 0.4935, 0.9927, 0.3501]], "relaxed_in": "r²SCAN+rVV10", "starting_structure": "a measured one from the Crystallography Open Database"}, "ground_state": {"method": "r²SCAN+rVV10", "program": "dft", "energy_above_hull_meV_per_atom": 388, "band_gap_eV": 2.74, "magnetic_order": "none"}, "notes_on_the_results": {"notes": ["The valence bands are as high at the zone-boundary point k = (0, 0.5, 0.5), to within 0.01 eV.", "Spin–orbit coupling doesn't change the gap in r²SCAN on this structure, and so is taken not to change HSE06's.", "The remaining notes are on the crystal's structure and ground state.", "Its volume ends 6% smaller than in the measured structure from which it began. The calculation leaves out thermal and zero-point expansion."]}, "run_times": {"this_property": ["HSE06 single point with band energies (38 atoms, 30 k-points, bands at 8 k-points): 34 s on 16 vCPUs (AMD EPYC).", "r²SCAN single point, 2 runs (38 atoms): 5 s (30 k-points) and 18 s (120 k-points) on 16 vCPUs (AMD EPYC).", "r²SCAN single point with band energies, 2 runs (38 atoms, 30 k-points): 13 s (bands at 37 k-points) and 20 s (bands at 106 k-points) on 16 vCPUs (AMD EPYC).", "r²SCAN+SOC single point with band energies (38 atoms, 30 k-points, with a search for the band edges over many further k-points): 22 s on 16 vCPUs (AMD EPYC).", "Together these used 30 vCPU-minutes.", "Of these, the runs added for a study of the band edges with spin–orbit coupling (methods run: r²SCAN, r²SCAN+SOC) used 21 vCPU-minutes.", "A calculation may also rest on runs that weren't added for it."]}}